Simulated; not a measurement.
{"material": "amorphous SiO₂/largely crystalline HfO₂ with an oxide layer of 75% Ge and 25% Pa", "family": "dipole layers between amorphous silica and largely crystalline hafnia", "design": {"dopant": "Pa", "codopant": "Ge", "share": 75}, "added_cations_1e14_per_cm2": {"Ge": 5.44, "Pa": 1.81}, "method": "Learned potentials made this structure. NEP89 quenched the two films, and PET-MAD relaxed them, and then, with every mass set to 25 u, melted the middle of the stack at 5000 K, held it at 3200 K for 4.5 ps, cooled it to 1400 K in 9 ps and then to 100 K, and relaxed it. r²SCAN at 500 eV (PAW, Γ point, dipole correction) then relaxed it for up to 12 steps, towards 0.12 eV/Å. Atoms tagged 0 stayed where the potentials put them, and those tagged 2 moved as one body. The undoped stacks' and crystalline oxides' values were calculated beforehand in the DFT code, with the same PAW files. A threshold shift is the vacuum step of a blank, which is the same stack with a layer of HfO₂, less this stack's.", "check_against_measurements": "This method missed its check: for six elements, differences between mean shifts were 0.32 V off, where 0.25 was allowed and predicting no change gives 0.44. That supports a large change's direction, and not its size. The other quantities are unchecked. No measured shift was compared for Ge. No measured shift was compared for Pa.", "limits": "There is no silicon channel, gate metal or fixed charge, and the layer was put at the interface by hand. The potentials have no explicit long-range electrostatics. PET-MAD's energies favour large dipoles more than r²SCAN's do, so it probably exaggerates differences between layers. The slab's free faces can set its gap. The melt's height is fixed by an assumed volume for each oxide, which the added thickness mostly repeats.", "note": "This is one small glass. Its step scatters from glass to glass by 0.6 to 1.2 V, depending on the layer, so only the mean of many is a prediction. A state's shares are as the DFT code divides it among the atoms, and another division would give other shares.", "zero_of_the_shifts": "The blank only adds HfO₂ to HfO₂, which should shift nothing, yet its vacuum step lies 0.26 ± 0.05 V from that of the stack with no layer, for an unknown cause. So the zero of these shifts is unsure by about that much, and those from the blank were mostly more negative than the measured ones. This layer's mean shift is negative from the blank and positive from the stack with no layer, so the calculation doesn't show which way it moves a threshold.", "threshold_shift_of_all_cells_V": {"mean": -0.126, "standard_error": 0.066, "cells": 125, "mean_from_the_stack_with_no_layer": 0.135}, "r2SCAN": {"vacuum_step_hafnia_less_silica_eV": -1.692, "slab_gap_eV": 3.066, "highest_filled_state_shares": {"O": 0.96, "Si": 0.0, "Hf": 0.04, "Ge": 0.0, "Pa": 0.0}, "lowest_empty_state_shares": {"O": 0.11, "Si": 0.0, "Hf": 0.01, "Ge": 0.0, "Pa": 0.88}, "threshold_shift_V": 0.065, "largest_force_left_eV_per_angstrom": 0.06, "dopants": {"Ge": {"effective_coordination_number": 4.13, "oxygen_bond_angstrom": 1.771, "share_of_its_oxygens_on_Si": 0.18, "share_of_its_oxygens_on_Hf": 0.68}, "Pa": {"effective_coordination_number": 5.89, "oxygen_bond_angstrom": 2.213, "share_of_its_oxygens_on_Si": 0.36, "share_of_its_oxygens_on_Hf": 0.55}}, "Si_O_Si_bridges": 44, "oxygens_on_one_Si": 8, "O_O_bonds": 0}, "structure_from_the_learned_potentials": {"cell_angstrom": [10.5, 10.5, 29.0], "elements": "O O O Si O Si Si Si O O O O O O Si O Si Si O O O O O O Si O Si O O Si Si Si O Si O O O Si Si O O O O O O O O Si O O O Si O Si O O O O O O Si O Si O Si O Si O Si O Si O O O O O O O Hf O O O O O O Hf Hf Hf O Hf O Hf O O Hf O O O O O O O O O O Hf O O Hf O O O O Hf O Hf Hf O O O O Hf O Hf O O Hf O O O Hf Hf O O Hf Hf Hf Hf O Hf Hf O O Hf Ge Ge Ge O Pa Ge O O O O O O O O O O O O O Pa O Ge Ge O O", "tags": "1010001111111110011110001100010101011111001110111010111000000010011100001121121121221222111112221212112112221122111122222121122111112122222122211111111111111111111111111", "positions_angstrom": [[2.661, 10.168, 12.689], [4.009, 0.845, 5.656], [1.534, 1.71, 11.752], [4.506, 9.771, 5.771], [3.148, 3.468, 6.124], [2.521, 4.906, 6.72], [3.09, 4.935, 9.669], [9.12, 2.988, 9.153], [6.592, 1.074, 12.758], [7.508, 9.059, 14.422], [1.854, 2.813, 15.589], [1.487, 8.857, 14.787], [0.961, 4.171, 12.276], [1.915, 5.25, 14.883], [5.614, 2.143, 11.987], [4.399, 2.02, 8.017], [7.486, 9.611, 5.963], [4.723, 1.088, 9.384], [4.108, 1.862, 12.52], [5.553, 2.046, 10.377], [8.572, 1.043, 14.567], [7.993, 0.663, 5.822], [10.472, 0.589, 6.206], [8.596, 8.468, 5.548], [8.225, 1.086, 12.955], [4.576, 5.323, 10.146], [9.773, 7.464, 6.104], [3.448, 8.718, 5.06], [9.188, 4.302, 8.234], [2.945, 0.954, 11.783], [3.411, 1.947, 6.719], [8.784, 6.292, 13.074], [0.634, 7.739, 5.215], [1.188, 3.124, 11.073], [2.069, 1.305, 7.377], [0.983, 8.224, 10.109], [2.233, 7.683, 12.491], [8.395, 9.042, 11.461], [2.614, 8.839, 13.601], [8.494, 5.124, 11.983], [2.666, 6.396, 6.012], [0.243, 10.16, 8.602], [8.945, 8.798, 9.943], [2.5, 3.511, 10.144], [5.866, 6.855, 11.526], [9.349, 5.873, 6.032], [5.665, 10.243, 9.352], [2.21, 7.486, 10.861], [2.026, 5.957, 10.356], [8.902, 1.745, 8.1], [3.392, 0.641, 10.243], [9.834, 4.478, 6.745], [3.716, 7.882, 10.356], [7.846, 3.693, 11.706], [10.467, 2.892, 10.04], [1.863, 9.152, 6.9], [10.144, 7.732, 7.681], [6.03, 9.548, 5.19], [9.42, 3.087, 5.94], [0.948, 4.583, 6.894], [9.185, 1.55, 6.5], [3.348, 5.159, 8.078], [5.015, 6.884, 10.161], [7.209, 9.273, 7.526], [2.166, 7.961, 5.786], [7.892, 3.29, 10.14], [10.314, 8.666, 9.061], [6.309, 3.592, 12.25], [1.078, 0.036, 7.262], [4.611, 9.432, 7.369], [5.838, 8.989, 8.324], [5.655, 7.423, 8.712], [5.031, 6.164, 14.288], [0.149, 7.767, 17.064], [1.734, 4.261, 23.887], [2.784, 8.939, 17.427], [0.384, 9.532, 18.798], [4.173, 0.752, 23.937], [9.861, 0.808, 18.362], [8.125, 0.784, 19.409], [1.77, 2.515, 21.931], [8.966, 2.359, 17.183], [1.733, 0.761, 23.884], [6.986, 7.756, 23.888], [0.421, 1.02, 20.303], [5.611, 4.256, 22.414], [0.363, 4.258, 22.412], [8.279, 6.004, 23.512], [0.576, 4.169, 20.299], [6.911, 2.492, 19.791], [3.835, 0.789, 16.148], [1.633, 5.811, 19.776], [3.154, 7.381, 19.725], [4.176, 4.254, 23.938], [5.611, 0.754, 22.415], [9.424, 0.757, 23.94], [2.998, 2.634, 17.907], [1.772, 9.506, 21.93], [5.862, 7.799, 16.13], [9.427, 4.256, 23.938], [0.993, 0.342, 16.714], [0.631, 7.662, 20.228], [9.742, 2.509, 22.122], [5.992, 2.612, 18.08], [6.975, 3.278, 15.354], [8.277, 9.504, 23.513], [9.747, 9.509, 22.124], [4.494, 2.504, 22.124], [6.776, 9.592, 19.748], [1.237, 5.123, 17.873], [7.021, 6.007, 21.929], [9.745, 6.007, 22.118], [8.871, 10.012, 17.004], [1.962, 2.342, 19.806], [8.342, 8.214, 19.409], [9.87, 4.179, 18.238], [8.276, 2.506, 23.515], [4.496, 9.503, 22.122], [7.022, 9.501, 21.931], [6.986, 4.258, 23.885], [1.735, 7.755, 23.881], [5.484, 2.203, 16.308], [1.772, 6.003, 21.926], [4.681, 9.356, 16.57], [8.814, 4.851, 16.647], [4.496, 6.004, 22.122], [0.36, 0.76, 22.414], [5.818, 0.802, 20.374], [3.22, 4.623, 19.838], [5.905, 4.47, 20.296], [2.204, 9.256, 19.77], [2.67, 4.47, 16.504], [9.427, 7.754, 23.934], [8.351, 3.996, 19.609], [0.363, 7.755, 22.41], [5.614, 7.754, 22.415], [3.027, 6.003, 23.51], [3.026, 2.506, 23.513], [4.176, 7.753, 23.938], [7.638, 6.009, 19.861], [3.027, 9.503, 23.512], [7.019, 2.505, 21.932], [6.983, 0.755, 23.885], [4.658, 5.975, 19.329], [0.598, 4.651, 13.926], [9.967, 7.919, 18.744], [1.258, 9.031, 16.513], [8.984, 10.412, 12.125], [5.987, 5.697, 15.986], [7.906, 10.262, 15.606], [8.799, 7.711, 12.303], [9.556, 6.135, 19.003], [6.536, 5.916, 18.224], [10.207, 6.136, 13.761], [8.72, 2.524, 12.428], [4.074, 8.782, 14.354], [7.562, 6.308, 14.146], [4.066, 5.829, 17.399], [2.921, 0.552, 19.71], [9.963, 3.443, 14.544], [6.254, 0.275, 16.032], [0.558, 2.474, 18.334], [5.951, 7.532, 20.276], [6.069, 7.922, 13.33], [6.805, 9.152, 11.686], [2.309, 1.556, 16.641], [8.694, 3.332, 15.719], [4.521, 3.864, 15.795], [5.435, 9.462, 18.35]]}, "structure_after_r2SCAN": {"cell_angstrom": [10.5, 10.5, 29.0], "elements": "O O O Si O Si Si Si O O O O O O Si O Si Si O O O O O O Si O Si O O Si Si Si O Si O O O Si Si O O O O O O O O Si O O O Si O Si O O O O O O Si O Si O Si O Si O Si O Si O O O O O O O Hf O O O O O O Hf Hf Hf O Hf O Hf O O Hf O O O O O O O O O O Hf O O Hf O O O O Hf O Hf Hf O O O O Hf O Hf O O Hf O O O Hf Hf O O Hf Hf Hf Hf O Hf Hf O O Hf Ge Ge Ge O Pa Ge O O O O O O O O O O O O O Pa O Ge Ge O O", "tags": "1010001111111110011110001100010101011111001110111010111000000010011100001121121121221222111112221212112112221122111122222121122111112122222122211111111111111111111111111", "positions_angstrom": [[2.726, 10.104, 12.605], [4.009, 0.845, 5.656], [1.564, 1.677, 11.733], [4.506, 9.771, 5.771], [3.148, 3.468, 6.124], [2.521, 4.906, 6.72], [3.103, 4.887, 9.649], [9.132, 2.978, 9.132], [6.639, 1.069, 12.704], [7.726, 8.96, 14.214], [2.091, 2.681, 15.264], [1.569, 8.768, 14.644], [1.021, 4.172, 12.141], [2.05, 5.179, 14.703], [5.64, 2.136, 11.948], [4.399, 2.02, 8.017], [7.486, 9.611, 5.963], [4.738, 1.083, 9.361], [4.145, 1.826, 12.497], [5.564, 2.05, 10.346], [8.686, 0.985, 14.45], [7.993, 0.663, 5.822], [10.472, 0.589, 6.206], [8.596, 8.468, 5.548], [8.276, 1.064, 12.848], [4.582, 5.277, 10.15], [9.773, 7.464, 6.104], [3.448, 8.718, 5.06], [9.188, 4.302, 8.234], [2.979, 0.926, 11.747], [3.411, 1.947, 6.719], [8.882, 6.253, 12.957], [0.634, 7.739, 5.215], [1.222, 3.065, 10.998], [2.069, 1.305, 7.377], [1.007, 8.204, 10.056], [2.235, 7.598, 12.404], [8.409, 9.016, 11.384], [2.677, 8.752, 13.469], [8.577, 5.089, 11.873], [2.666, 6.396, 6.012], [0.243, 10.16, 8.602], [8.941, 8.766, 9.875], [2.534, 3.445, 10.075], [5.973, 6.796, 11.442], [9.349, 5.873, 6.032], [5.684, 10.241, 9.352], [2.216, 7.429, 10.784], [2.017, 5.908, 10.284], [8.902, 1.745, 8.1], [3.41, 0.629, 10.207], [9.834, 4.478, 6.745], [3.739, 7.823, 10.337], [7.869, 3.677, 11.649], [10.484, 2.839, 9.996], [1.863, 9.152, 6.9], [10.144, 7.732, 7.681], [6.03, 9.548, 5.19], [9.42, 3.087, 5.94], [0.948, 4.583, 6.894], [9.185, 1.55, 6.5], [3.348, 5.159, 8.078], [5.04, 6.834, 10.133], [7.209, 9.273, 7.526], [2.166, 7.961, 5.786], [7.887, 3.251, 10.099], [10.325, 8.661, 9.035], [6.342, 3.585, 12.215], [1.078, 0.036, 7.262], [4.611, 9.432, 7.369], [5.838, 8.989, 8.324], [5.655, 7.423, 8.712], [5.168, 6.011, 14.139], [0.304, 7.561, 16.825], [1.944, 4.063, 23.598], [2.924, 8.785, 17.224], [0.576, 9.343, 18.498], [4.383, 0.554, 23.648], [10.053, 0.646, 18.132], [8.297, 0.592, 19.146], [1.979, 2.316, 21.641], [9.113, 2.172, 16.968], [1.943, 0.563, 23.594], [7.196, 7.558, 23.598], [0.617, 0.835, 20.014], [5.821, 4.057, 22.124], [0.573, 4.06, 22.122], [8.489, 5.806, 23.222], [0.769, 3.981, 20.022], [7.094, 2.305, 19.498], [3.978, 0.599, 15.881], [1.808, 5.625, 19.492], [3.34, 7.185, 19.459], [4.386, 4.056, 23.648], [5.82, 0.555, 22.126], [9.634, 0.559, 23.65], [3.173, 2.468, 17.605], [1.981, 9.308, 21.64], [6.035, 7.675, 15.816], [9.637, 4.058, 23.648], [1.139, 0.225, 16.486], [0.822, 7.486, 19.944], [9.952, 2.311, 21.832], [6.153, 2.433, 17.8], [7.1, 3.102, 15.117], [8.487, 9.306, 23.224], [9.957, 9.311, 21.834], [4.704, 2.306, 21.835], [6.966, 9.414, 19.477], [1.404, 4.941, 17.6], [7.231, 5.808, 21.639], [9.955, 5.808, 21.829], [9.057, 9.821, 16.797], [2.17, 2.184, 19.508], [8.521, 8.019, 19.155], [10.029, 4.002, 17.958], [8.486, 2.308, 23.225], [4.706, 9.305, 21.832], [7.232, 9.302, 21.641], [7.196, 4.06, 23.595], [1.945, 7.557, 23.592], [5.596, 2.027, 16.044], [1.982, 5.805, 21.636], [4.834, 9.179, 16.344], [8.871, 4.647, 16.419], [4.706, 5.806, 21.832], [0.57, 0.562, 22.125], [6.0, 0.616, 20.086], [3.391, 4.424, 19.544], [6.09, 4.268, 20.013], [2.417, 9.077, 19.462], [2.861, 4.332, 16.254], [9.637, 7.556, 23.645], [8.533, 3.808, 19.342], [0.573, 7.557, 22.12], [5.824, 7.555, 22.125], [3.237, 5.805, 23.22], [3.236, 2.307, 23.223], [4.386, 7.555, 23.649], [7.821, 5.823, 19.586], [3.237, 9.304, 23.222], [7.229, 2.306, 21.642], [7.193, 0.557, 23.595], [4.839, 5.792, 19.075], [0.699, 4.598, 13.795], [10.142, 7.724, 18.491], [1.362, 8.902, 16.363], [9.015, 10.405, 11.992], [6.187, 5.5, 15.76], [8.072, 10.115, 15.433], [8.847, 7.671, 12.197], [9.737, 5.941, 18.747], [6.703, 5.768, 17.963], [10.284, 6.076, 13.673], [8.757, 2.522, 12.377], [4.164, 8.64, 14.168], [7.655, 6.239, 14.03], [4.269, 5.682, 17.139], [3.104, 0.381, 19.41], [10.164, 3.319, 14.421], [6.408, 0.101, 15.856], [0.736, 2.319, 18.062], [6.138, 7.332, 20.013], [6.168, 7.823, 13.256], [6.822, 9.108, 11.632], [2.459, 1.409, 16.33], [8.816, 3.106, 15.489], [4.716, 3.737, 15.566], [5.587, 9.221, 18.122]]}, "run_times": ["melt and quench of 2 cells with the learned potential PET-MAD, 64 runs (169 atoms): 3,075 to 6,263 s each on 4 vCPUs (AMD EPYC, Intel Xeon).", "r²SCAN relaxation, 128 runs (169 atoms): 196 to 2,552 s each on 16 vCPUs (AMD EPYC, Intel Xeon).", "HSE06 single point, 4 runs (169 atoms): 433 to 587 s each on 16 vCPUs (AMD EPYC)."]}